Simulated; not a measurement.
{"subject": "Diffusion of one P adatom on Pt(100)", "series": ["Adatoms on Pt(100), in which the adatom changes", "P adatoms on metals' fcc (100) faces, in which the substrate's metal changes"], "substrate": "The cell has Pt₈₀ and one adatom, in 11.10 × 11.10 Å at 90°, and is 23.4 Å high. It was cut from the fcc crystal (a = 3.926 Å in r²SCAN+rVV10), with close-packed rows along x, and its lowest 32 atoms are held. The clean slab was relaxed in each semilocal method, also from one random shake, which found nothing lower by over 0.02 eV. No other reconstruction was tried, whatever the real face does.", "method": {"r²SCAN+rVV10": "Plane-wave PAW in the DFT code, with a cutoff of 570 eV (the middle of a smooth one), 3 × 3 k-points centred on Γ, Gaussian smearing of 0.15 eV extrapolated to zero, and a dipole correction. Sites and saddles were run without spin, unless a test of each found a lower magnetic state. Each site and saddle is converged to 0.03 eV/Å on DFT's own forces, and each saddle's DFT curvature along its path is negative or nearly zero, unless a doubt says otherwise. Forces had an SCF tolerance of 1e-6 eV an atom, which is looser than the default. Each energy had the default, and the program's search for lower electronic states.", "PBEsol": "Converged in the same way at its own lattice constant (-0.2%), with a cutoff of 420 eV. Its points began at r²SCAN+rVV10's, and it had no search of its own for other sites or paths.", "RPBE": "Converged in the same way at its own lattice constant (+1.7%), with a cutoff of 420 eV. Its points began at r²SCAN+rVV10's, and it had no search of its own for other sites or paths.", "search": "The learned potential PET-MAD-S v1.6.0, corrected to this case's 6 r²SCAN+rVV10 points, proposed the structures. From 5 unlike places it found 1 site and traced 1 path between sites. Exchange with the surface's atoms isn't covered. Every energy here is DFT's, but which sites a saddle joins, and the stability of each point in other directions, rest on that corrected potential.", "left_out": "The energies have no zero-point or thermal part, and no spin–orbit coupling. The cell is neutral, and the surface has no defects but those named."}, "known_errors": ["Against 87 measured barriers on flat faces, mostly of metals, r²SCAN+rVV10's median error is 26% (0.08 eV), more often too high than too low, which misses our mark of 20%. Between cases that share an adatom or a substrate and differ by over 0.1 eV, it has the right order in 169 of 186 pairs, with a mean error of 47% of the mean difference. The measurements have errors too, and those of different laboratories sometimes differ severalfold. On the 67 that all three have, the median errors are 25% in r²SCAN+rVV10, 26% in PBEsol and 19% in RPBE.", "Against 26 measured adsorption energies of metal atoms, nearly all on metals, r²SCAN+rVV10's median error is 26% (0.53 eV; always guessing the measured median gives 15%), and it binds too strongly in 21. That misses our mark of 10%.", "A harder search from other starts, begun on another potential, was made for 24 random cases of this sort. It changed none of 31 barriers by over 0.03 eV, and 2 more had a value in only one of the searches. Rearranged structures are only met by chance, and it met one over 0.1 eV below the usual search's lowest in 1 of those cases. In one its lowest site was 1.6 eV (20%) higher.", "In 15 random cases on flat metals, two more layers with a finer k-mesh and more vacuum changed barriers by a mean of 0.01 eV (2% of their mean size) and at most 0.03 eV, and adsorption energies by a mean of 0.04 eV (1% or less of their mean size) and at most 0.14 eV. In 1 case the larger cell gave no barrier. In one more the two cells' lowest sites were unlike structures, 2.8 eV apart.", "In 11 random cases on flat metals, a wider cell changed barriers by a mean of 0.01 eV (3% of their mean size) and at most 0.07 eV, and adsorption energies by a mean of 0.04 eV (1% of their mean size) and at most 0.11 eV. In one more the two cells' lowest sites were unlike structures, 1.1 eV apart."], "meanings": "An adsorption energy is from the clean slab and the free atom, and is negative where the atom binds. A barrier for hopping is the highest saddle on the lowest route that was found from the adatom's lowest site to a copy of it, less that site's energy. A structure counts as rearranged, and not as a site, if an atom of the slab has left its place, or if the adatom lies over 2 Å below where it would touch the slab from above (by covalent radii).", "energies_eV": {"barrier for hopping, in the easiest direction": {"r²SCAN+rVV10": 1.375, "PBEsol": 1.418, "RPBE": 1.258}, "adsorption energy": {"r²SCAN+rVV10": -6.803, "PBEsol": -7.088, "RPBE": -5.988}}, "agreement_between_methods": ["The barrier for hopping spans 0.160 eV among these 3 methods, or 12% of their mean size.", "The adsorption energy spans 1.100 eV among these 3 methods, or 17% of their mean size.", "They agree on the sign of each energy that more than one of them gives."], "rates_per_second": {"about": "At 25, 100, 250 and 400 °C, for crossing one copy of that saddle from the site that its barrier counts from, by transition-state theory with no tunnelling or recrossing. Every method takes r²SCAN+rVV10's prefactors, which treat the adatom alone, on a held slab, as a quantum harmonic oscillator. The prefactors haven't been checked against measurements, and an error of 0.1 eV in a barrier changes a rate 49-fold at 25 °C and 5.6-fold at 400 °C.", "hopping, in the easiest direction": {"prefactor": "5.1e12, 5.1e12, 5.2e12, 5.2e12 (from vibrations of 7.8, 9.1 and 9.1 THz at the site, and 10.4 and 11.9 THz across the saddle)", "r²SCAN+rVV10": "2.9e-11, 1.4e-6, 2.9e-1, 2.6e2", "PBEsol": "5.5e-12, 3.6e-7, 1.1e-1, 1.3e2", "RPBE": "2.8e-9, 5.3e-5, 3.9e0, 2.0e3", "fastest_over_slowest": "5.1e2, 1.4e2, 35, 16"}}, "routes_in_r²SCAN+rVV10": {"barrier for hopping, in the easiest direction": "Routes of this height span the whole plane. On the corrected potential one of them has 1 move, of 2.8 Å, and advances by (-2.8, 0.0) Å."}, "sites_and_saddles_in_r²SCAN+rVV10": {"lowest site": {"place": "a fourfold hollow", "nearest_neighbours_A": "4 Pt at 2.30", "height_over_the_clean_slab's_outermost_atom_A": 1.23, "most_displaced_atom_of_the_slab": "Pt, by 0.15 Å", "adatom's_Bader_charge_e": 0.42, "adatom's_Hirshfeld_moment_muB": 0.0, "change_in_the_work_function_eV": -0.06, "atoms_around_the_adatom_A": "P 0.00 0.00 0.00; Pt -1.43 1.43 -1.09; Pt -1.43 -1.43 -1.09; Pt 1.43 1.43 -1.09; Pt 1.43 -1.43 -1.09; Pt 0.00 0.00 -3.15; Pt 0.00 -2.75 -3.12; Pt -2.75 0.00 -3.12; Pt 2.75 0.00 -3.12; Pt 0.00 2.75 -3.13"}, "saddle of the hop": {"energy_over_the_lowest_site_eV": 1.375, "place": "a bridge", "nearest_neighbours_A": "2 Pt at 2.17", "height_over_the_clean_slab's_outermost_atom_A": 1.71, "most_displaced_atom_of_the_slab": "Pt, by 0.20 Å", "adatom's_Bader_charge_e": 0.53, "adatom's_Hirshfeld_moment_muB": 0.0, "change_in_the_work_function_eV": -0.14, "adatom's_rough_share_of_the_motion_along_the_path": 0.95, "atoms_around_the_adatom_A": "P 0.00 0.00 0.00; Pt 0.00 1.51 -1.56; Pt 0.00 -1.51 -1.56; Pt -2.81 -1.39 -1.70; Pt 2.80 1.40 -1.70; Pt 2.81 -1.39 -1.70; Pt -2.81 1.40 -1.70; Pt -1.37 0.00 -3.59; Pt 1.37 0.00 -3.59"}}, "clean_surface": {"work_function_eV": {"r²SCAN+rVV10": 5.83, "PBEsol": 5.8, "RPBE": 5.51}, "top_layer's_d_band_centre_from_the_Fermi_level_eV": {"r²SCAN+rVV10": {"Pt": -2.22}}}, "free_atom": {"moment_muB": {"r²SCAN+rVV10": 3.0, "PBEsol": 3.0, "RPBE": 3.0}}, "run_times": ["r²SCAN+rVV10 relaxation of a bulk metal in the DFT code (1 atoms): 10 s on 8 vCPUs (AMD EPYC).", "r²SCAN+rVV10 relaxation of a clean slab (80 atoms): 942 s on 16 vCPUs (AMD EPYC).", "search for sites and paths on the learned potential PET-MAD-S v1.6.0 (81 atoms): 66 s on 8 vCPUs (Intel Xeon).", "r²SCAN+rVV10 single points that steer the search in the DFT code (81 atoms): 17 s on one H100.", "search for sites and paths on the learned potential PET-MAD-S v1.6.0, corrected to the DFT points so far, 2 runs (81 atoms): 157 to 162 s each on 8 vCPUs (AMD EPYC, Intel Xeon).", "r²SCAN+rVV10 points that settle a minimum, and its search for lower states, in the DFT code (81 atoms): 54 s on one H100.", "r²SCAN+rVV10 points that settle a saddle, and its search for lower states, in the DFT code (81 atoms): 59 s on one H100.", "r²SCAN+rVV10 single point of a clean slab, with the search for lower states, in the DFT code (80 atoms): 872 s on 16 vCPUs (AMD EPYC).", "r²SCAN+rVV10 states of a free atom in the DFT code (1 atoms): 82 s on 8 vCPUs (Intel Xeon).", "r²SCAN+rVV10 single points for the adatom's vibrations in the DFT code, 2 runs (81 atoms): 27 to 40 s each on one H100.", "PBEsol relaxation of a bulk metal in the DFT code (1 atoms): 7 s on 8 vCPUs (AMD EPYC).", "PBEsol relaxation of a clean slab, 2 runs (80 atoms): 21 to 359 s each on 16 vCPUs (AMD EPYC).", "PBEsol single point of a clean slab, with the search for lower states, in the DFT code (80 atoms): 288 s on 16 vCPUs (AMD EPYC).", "PBEsol states of a free atom in the DFT code (1 atoms): 12 s on 8 vCPUs (AMD EPYC).", "PBEsol points that settle a minimum, and its search for lower states, in the DFT code (81 atoms): 29 s on one H100.", "PBEsol points that settle a saddle, and its search for lower states, in the DFT code (81 atoms): 52 s on one H100.", "RPBE relaxation of a bulk metal in the DFT code (1 atoms): 8 s on 8 vCPUs (AMD EPYC).", "RPBE relaxation of a clean slab, 2 runs (80 atoms): 20 to 306 s each on 16 vCPUs (AMD EPYC).", "RPBE single point of a clean slab, with the search for lower states, in the DFT code (80 atoms): 298 s on 16 vCPUs (AMD EPYC).", "RPBE states of a free atom in the DFT code (1 atoms): 13 s on 8 vCPUs (AMD EPYC).", "RPBE points that settle a minimum, and its search for lower states, in the DFT code (81 atoms): 36 s on one H100.", "RPBE points that settle a saddle, and its search for lower states, in the DFT code (81 atoms): 38 s on one H100."]}